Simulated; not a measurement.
{"formula": "Ta2Mn3Ge", "space_group": "P6_3/mmc", "property": "relaxed structure and formation energy", "method": {"name": "r²SCAN", "program": "dft", "known_error": "On magnetic metals in our tests, it missed measured formation enthalpies by 0.08 eV per atom and volumes by 2% on average. Its competing phases and elements may have used any of our builds. Put on one zero, their energies agreed within 0.13 meV per atom in nine of ten, but about one magnetic run in fifty ended in another state."}, "notes": ["A learned potential took the relaxation's first steps, and DFT finished it. No distortion of lower symmetry was looked for, except any that an order of spins or orbitals brings, so the crystal may be unstable against one.", "The values with spin–orbit coupling rest on a further run, with no atom moved and the spins started along c. All the others leave it out.", "The hull is built from a list of measured and predicted phases of these elements, in the same method. Most of those were relaxed by a learned potential and then loosely by DFT, which in a few left the potential's cell as it was.", "In our tests the cohesive energies of 22 transition metals missed by 0.4 eV per atom on average, and a compound carries its elements' errors in proportion.", "The states at the Fermi level are averaged over about 0.1 eV.", "The formation energy is relative to bcc Ta, antiferromagnetic δ-Mn (lower in r²SCAN than its usual form) and diamond Ge.", "Our list of phases has no other structure of this formula, so none was compared.", "r²SCAN can give a metal moments that are too large, or that the real one lacks, and can choose the wrong order."], "structure": {"cell": {"a": 4.943, "c": 7.903}, "sites": [["Ta", "4f", "1/3", "2/3", 0.0651], ["Mn", "6h", 0.8279, 0.6558, 0.25], ["Ge", "2a", 0, 0, 0]], "relaxed_in": "r²SCAN", "before_relaxation": {"source": "a calculated one, made by putting other elements into a structure from the Materials Project or the Crystallography Open Database and relaxing it with the learned potential PET-OMat", "space_group": "P6_3/mmc", "cell": {"a": 4.862, "c": 8.011}, "sites": [["Ta", "4f", "1/3", "2/3", 0.0674], ["Mn", "6h", 0.8254, 0.6508, 0.25], ["Ge", "2a", 0, 0, 0]]}}, "values": {"formation_energy_eV_per_atom": -0.223, "energy_above_hull_meV_per_atom": 0, "cohesive_energy_eV_per_atom": 5.14, "band_gap_eV": 0.0, "states_at_fermi_level_per_eV_per_atom": 0.75, "unenhanced_sommerfeld_coefficient_mJ_per_K2_per_mol_of_atoms": 1.78, "density_g_per_cm3": 11.9, "volume_Å3_per_atom": 13.94, "magnetic_order": "antiferromagnetic", "kind_of_order_is_decided_in_this_method": true, "net_moment_μB_per_formula_unit": 0.0, "formation_energy_with_spin_orbit_eV_per_atom": -0.226, "band_gap_with_spin_orbit_eV": 0.0, "states_at_fermi_level_with_spin_orbit_per_eV_per_atom": 0.77, "dimensions_of_bonding": 3, "is_polar": false, "nearest_neighbours_Å": {"Mn–Mn": 2.39, "Mn–Ge": 2.46, "Ta–Mn": 2.85}, "neighbours": {"Ta": "9 Mn (3 at 2.85 and 6 at 2.87 Å), 3 Ge at 2.90 Å and 4 Ta (1 at 2.92 and 3 at 3.03 Å)", "Mn": "4 Mn (2 at 2.39 and 2 at 2.55 Å), 2 Ge at 2.46 Å and 6 Ta (2 at 2.85 and 4 at 2.87 Å) [icosahedron]", "Ge": "6 Mn at 2.46 Å and 6 Ta at 2.90 Å [icosahedron]"}, "shortest_distances_of_other_pairs_Å": {"Ge–Ge": 3.95}, "lowest_mixture_of_other_formulas": [{"formula": "TaMnGe", "space_group": "P-62m", "share_of_atoms": 0.5, "formation_energy_eV_per_atom": -0.337, "structure_is_from": "the Materials Project"}, {"formula": "TaMn", "space_group": "Pm-3m", "share_of_atoms": 0.333, "formation_energy_eV_per_atom": -0.131, "structure_is_by_analogy": true}, {"formula": "Mn", "share_of_atoms": 0.167}], "energy_above_that_mixture_meV_per_atom": -11}, "notes_on_the_results": {"notes": ["The relaxed crystal is itself among the listed phases, one built by analogy with a form of Ta₂V₃Ge."]}, "run_times": {"relaxation_and_ground_state": ["r²SCAN single point, 3 runs (12 atoms, spin-polarised): from 19 s (75 k-points) to 31 s (320 k-points, light settings) on 4 vCPUs, summing to 74 s.", "r²SCAN relaxation, 5 runs (spin-polarised): from 14 s to 64 s (both of those: 12 atoms, 320 k-points, 7 steps) on 16 vCPUs (AMD EPYC), summing to 2.8 min.", "r²SCAN relaxation, 4 runs (spin-polarised): from 61 s (12 atoms, 320 k-points, 7 steps) to 78 s (24 atoms, 128 k-points, 6 steps) on 4 vCPUs, summing to 4.6 min.", "r²SCAN single point, 15 runs: from 10 s (12 atoms, 320 k-points, light settings) to 3.7 min (24 atoms, 160 k-points, spin-polarised, light settings) on 4 vCPUs, summing to 12 min.", "r²SCAN single point, 8 runs (spin-polarised): from 12 s (12 atoms, 320 k-points, light settings) to 42 s (12 atoms, 480 k-points) on 16 vCPUs (AMD EPYC), summing to 2.7 min.", "r²SCAN single point (24 atoms, 160 k-points, spin-polarised, light settings): 3 s on one H100 GPU.", "r²SCAN single point with band energies (12 atoms, 700 k-points, bands at 129 k-points, spin-polarised): 45 s on 16 vCPUs (AMD EPYC).", "r²SCAN single point with density of states (12 atoms, 144 k-points, 1,152-point k-mesh for the density of states, spin-polarised): 15 s on 16 vCPUs (AMD EPYC).", "r²SCAN+SOC single point with density of states (12 atoms, 144 k-points, 1,152-point k-mesh for the density of states): 74 s on 16 vCPUs (AMD EPYC).", "Together these used 3.2 vCPU-hours and 3 s of an H100."]}}